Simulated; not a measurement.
{"formula": "Rb3Ac2ScTe6", "space_group": "C2/m", "property": "Bader charges", "method": {"name": "r²SCAN+rVV10, with Bader's analysis of the density", "program": "our DFT code", "known_error": "In our tests on over 100 crystals, our DFT code's and VASP's mean charges of an element differed by 0.01 e in the median, and by about 0.3 e at most, in perchlorates, where our DFT code's match a calculation with all the electrons."}, "notes": ["A Bader charge is not an oxidation state: in a salt it's usually smaller, and in an alloy it also counts how the atoms share the space.", "Our own script averages the atoms' charges, and gives any maximum of the density on a bond between two like atoms of a non-metal or metalloid to those atoms.", "The values leave out spin–orbit coupling.", "The remaining notes are on the crystal's structure and ground state.", "The gap in r²SCAN+rVV10 is typically 20 to 30% too narrow, by our tests.", "With spin–orbit coupling a gap in r²SCAN+rVV10 is usually too narrow, so it needn't be nearer the real one than the gap without."], "values": {"mean_charges_e": {"Rb": 0.78, "Sc": 1.75, "Ac": 1.91, "Te": -1.32}, "mean_basin_volumes_Å3": {"Rb": 30.5, "Sc": 12.7, "Ac": 27.6, "Te": 53.3}}, "structure": {"cell": {"a": 8.1, "b": 14.032, "c": 8.857, "beta": 107.88}, "sites": [["Rb", "2a", 0, 0, 0], ["Rb", "4g", 0, 0.3256, 0], ["Sc", "2d", 0, 0.5, 0.5], ["Ac", "4h", 0, 0.1657, 0.5], ["Te", "4i", 0.2661, 0, 0.7091], ["Te", "8j", 0.221, 0.3474, 0.7061]], "relaxed_in": "r²SCAN+rVV10", "starting_structure": "a calculated one from the Alexandria database"}, "ground_state": {"method": "r²SCAN+rVV10", "program": "our DFT code", "energy_above_hull_meV_per_atom": 30, "magnetic_order": "none"}, "run_times": {"this_property": ["Our DFT code, r²SCAN+rVV10 single point with Bader charges (12 atoms, 100 k-points): 23 s on 16 vCPUs (Intel Xeon)."]}}